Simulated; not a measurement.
{"material": "amorphous Si₆₆Al₃₄ oxynitride with 64% N", "family": "silicate glasses and oxynitrides", "design": {"base": "Si", "second": "Al", "second_percent": 34, "third": null, "third_percent": 0, "fourth": null, "fourth_percent": 0, "nitrogen": 64}, "nominal_atomic_percent": {"Al": 14.25, "N": 37.18, "O": 20.91, "Si": 27.66}, "method": "One cell of this glass, which learned potentials quenched from the melt and DFT then relaxed. One cell's values scatter about the glass's. Springs kept the hot anions from pairing. So fast a quench leaves more disorder than a real glass has, and the composition may really crystallise or unmix. VASP then calculated the cells in r²SCAN+rVV10 at one k-point, without spin. A cell counts as relaxed if no force is over 0.15 eV/Å. A learned potential proposes how the ions follow a strain or a field, and directions in which it slides are pinned. That can leave one cell's modulus a fifth too high. The moduli are Voigt's averages, an upper bound. Neighbours are counted within 1.32 times the cation's usual distance to its three nearest anions, and their means are over the cations. The mean bond length averages each kind of bond's median. The formation energy is from the elements' crystals and molecules, whose runs had their own cutoff and k-meshes, with no correction. The electrons' responses are plain r²SCAN's. The spectrum is of independent electrons on a finer mesh, with the empty bands raised by HSE06's shift. Tauc's line is fitted where α is 30,000 to 200,000 per cm, and no gap is given where it ends well below the cells' lowest transitions. The index is at 633 nm, from ε∞ in a finite field, with that spectrum's dispersion.", "check_against_measurements": {"summary": "Against measurements on dense films and bulk glasses of oxides and oxynitrides, this method's mean error, and its root-mean-square error in a change, were: density 1% low and 5% (45 cases); Young's modulus 18% low and 21% (29 cases); index 1% high and 3% (34 cases); dielectric constant κ 3% low and 37% (76 cases); Tauc gap 13% low and 23% (31 cases, and 1 with no value). Over amorphous materials of all sorts, they were 1% high and 2% for 50 bond lengths, and 1% high and 13% for 53 coordination numbers. No formation energy or thermal conductivity was compared.", "properties": {"density": {"bar": "met", "least_change_taken_as_resolved": "12%"}, "Young's modulus": {"bar": "missed, with an error in a change of 21% (23% among films), against a bar of 11% and 64% for predicting no change", "least_change_taken_as_resolved": "26%"}, "refractive index": {"bar": "missed, with an error in a change of 4.1% among films, against a bar of 3.5% and 19% for predicting no change", "least_change_taken_as_resolved": "7%"}, "dielectric constant κ": {"bar": "missed, with an error in a change of 37% (45% among films), against a bar of 15% and 90% for predicting no change", "least_change_taken_as_resolved": "45%"}, "Tauc gap": {"bar": "missed, with an error in a change of 23%, against a bar of 9% and 39% for predicting no change", "least_change_taken_as_resolved": "26%"}, "mean bond length": {"bar": "missed, with an error in a change of 2.7% among films, against a bar of 2% and 22% for predicting no change", "least_change_taken_as_resolved": "4%"}, "mean coordination number": {"bar": "missed, with an error in a change of 13% (15% among films), against a bar of 10% and 69% for predicting no change", "least_change_taken_as_resolved": "17%"}}}, "atoms_in_the_cell": {"Al": 14, "N": 38, "O": 20, "Si": 28}, "density_g_per_cm3": 3.015, "youngs_modulus_gpa": 195.05, "mean_coordination": 4.048, "mean_bond_length_angstrom": 1.76, "formation_energy_ev_per_atom": -1.726, "bulk_modulus_gpa": 130.176, "shear_modulus_gpa": 78.003, "failures": [], "structure_from_the_learned_potential": {"cubic_cell_side_angstrom": 10.38, "positions_angstrom": {"Al": [[4.367, 3.724, 2.113], [1.245, 6.166, 3.442], [2.796, 8.492, 2.796], [5.406, 8.644, 7.734], [6.71, 5.639, 3.469], [5.223, 6.997, 1.191], [7.632, 2.231, 3.459], [5.017, 1.031, 8.486], [4.116, 9.802, 0.242], [0.138, 4.096, 9.556], [0.388, 6.888, 7.932], [3.909, 3.229, 7.726], [2.455, 9.448, 8.676], [4.91, 0.6, 5.265]], "N": [[5.017, 5.673, 2.552], [1.026, 2.474, 9.411], [7.343, 8.904, 8.207], [9.91, 8.255, 7.034], [9.382, 2.364, 4.149], [7.57, 4.089, 3.628], [7.514, 6.277, 7.165], [2.408, 7.429, 9.331], [2.865, 2.449, 1.508], [10.262, 4.989, 3.089], [4.877, 6.798, 7.685], [5.192, 0.502, 1.204], [7.704, 8.313, 5.29], [1.49, 9.778, 2.638], [5.67, 3.282, 0.862], [0.766, 5.507, 0.346], [1.09, 0.063, 7.924], [4.124, 2.971, 3.772], [9.094, 9.385, 2.894], [4.933, 1.826, 6.789], [0.786, 7.756, 4.317], [3.976, 0.252, 3.633], [5.224, 9.362, 6.071], [2.694, 3.677, 6.4], [1.807, 6.517, 6.596], [4.323, 9.681, 8.784], [2.687, 5.193, 4.108], [5.665, 6.537, 4.963], [4.217, 8.538, 1.595], [3.454, 7.706, 4.304], [2.331, 0.086, 0.03], [8.286, 9.575, 0.1], [1.802, 2.186, 4.278], [6.586, 1.213, 9.421], [6.256, 9.013, 3.401], [7.642, 1.347, 1.838], [0.176, 10.348, 5.136], [9.065, 6.858, 9.246]], "O": [[7.126, 5.125, 9.834], [0.63, 5.055, 8.066], [10.341, 2.326, 6.806], [10.202, 0.624, 1.032], [3.623, 2.061, 9.137], [0.578, 8.455, 0.427], [3.055, 4.888, 8.48], [2.157, 8.981, 6.397], [5.361, 3.887, 8.511], [9.069, 0.999, 8.526], [6.594, 7.546, 0.245], [5.711, 4.313, 6.082], [9.402, 3.718, 0.607], [9.482, 4.552, 5.684], [7.685, 2.725, 6.658], [7.826, 6.888, 2.939], [6.391, 1.723, 4.72], [8.913, 4.129, 8.334], [4.595, 5.781, 10.257], [2.035, 6.992, 1.962]], "Si": [[4.121, 6.176, 3.99], [6.192, 2.735, 6.048], [9.088, 3.459, 6.814], [5.719, 4.376, 9.974], [7.829, 0.114, 9.09], [1.452, 7.06, 0.402], [0.248, 1.429, 8.322], [8.732, 0.069, 1.523], [6.332, 1.653, 0.724], [8.226, 7.969, 6.863], [7.9, 8.054, 9.813], [10.143, 4.794, 1.47], [3.084, 1.695, 3.12], [7.883, 8.384, 3.555], [2.012, 4.993, 7.152], [5.954, 8.354, 4.984], [5.915, 5.891, 6.574], [3.741, 6.335, 8.864], [9.191, 4.084, 4.1], [5.07, 9.856, 2.529], [2.416, 1.872, 10.32], [1.035, 9.935, 1.027], [2.144, 7.66, 5.421], [2.807, 3.571, 4.697], [8.097, 5.606, 8.647], [0.581, 9.533, 6.589], [0.311, 1.644, 4.861], [0.255, 9.285, 3.724]]}}, "structure_relaxed_by_dft": {"cubic_cell_side_angstrom": 10.355, "positions_angstrom": {"Al": [[4.355, 3.712, 2.106], [1.243, 6.161, 3.44], [2.804, 8.499, 2.806], [5.397, 8.62, 7.71], [6.693, 5.633, 3.444], [5.208, 6.976, 1.178], [7.604, 2.226, 3.444], [5.001, 1.025, 8.453], [4.102, 9.77, 0.228], [0.128, 4.082, 9.539], [0.369, 6.869, 7.938], [3.894, 3.228, 7.708], [2.454, 9.406, 8.619], [4.896, 0.593, 5.24]], "N": [[4.99, 5.656, 2.541], [1.023, 2.472, 9.389], [7.329, 8.881, 8.182], [9.891, 8.233, 7.024], [9.35, 2.359, 4.142], [7.541, 4.082, 3.624], [7.499, 6.26, 7.148], [2.424, 7.419, 9.328], [2.867, 2.445, 1.501], [10.235, 4.987, 3.099], [4.864, 6.779, 7.658], [5.192, 0.488, 1.177], [7.692, 8.282, 5.266], [1.493, 9.772, 2.639], [5.656, 3.271, 0.859], [0.783, 5.485, 0.363], [1.093, 0.069, 7.906], [4.111, 2.961, 3.768], [9.083, 9.367, 2.88], [4.904, 1.814, 6.761], [0.784, 7.742, 4.326], [3.964, 0.246, 3.615], [5.23, 9.346, 6.056], [2.672, 3.658, 6.39], [1.806, 6.503, 6.61], [4.315, 9.655, 8.754], [2.679, 5.196, 4.122], [5.659, 6.518, 4.941], [4.209, 8.514, 1.587], [3.456, 7.703, 4.311], [2.327, 0.081, 0.02], [8.264, 9.561, 0.092], [1.786, 2.192, 4.269], [6.572, 1.226, 9.375], [6.25, 9.007, 3.389], [7.625, 1.347, 1.824], [0.175, 10.325, 5.129], [9.055, 6.839, 9.236]], "O": [[7.114, 5.111, 9.817], [0.617, 5.04, 8.066], [10.314, 2.314, 6.781], [10.186, 0.632, 1.023], [3.617, 2.052, 9.111], [0.573, 8.429, 0.439], [3.043, 4.865, 8.475], [2.162, 8.955, 6.417], [5.353, 3.882, 8.481], [9.047, 0.993, 8.487], [6.572, 7.526, 0.231], [5.67, 4.3, 6.059], [9.367, 3.714, 0.613], [9.459, 4.539, 5.679], [7.65, 2.717, 6.639], [7.808, 6.875, 2.904], [6.372, 1.703, 4.7], [8.884, 4.105, 8.323], [4.589, 5.757, 10.23], [2.03, 6.992, 1.982]], "Si": [[4.111, 6.168, 3.982], [6.16, 2.725, 6.022], [9.055, 3.44, 6.802], [5.709, 4.361, 9.948], [7.804, 0.116, 9.056], [1.46, 7.041, 0.414], [0.251, 1.426, 8.304], [8.717, 0.076, 1.513], [6.32, 1.649, 0.706], [8.215, 7.948, 6.841], [7.886, 8.038, 9.788], [10.135, 4.77, 1.481], [3.061, 1.688, 3.113], [7.873, 8.369, 3.537], [1.993, 4.972, 7.145], [5.936, 8.334, 4.961], [5.901, 5.871, 6.556], [3.734, 6.316, 8.841], [9.158, 4.077, 4.096], [5.062, 9.837, 2.509], [2.41, 1.864, 10.291], [1.04, 9.912, 1.024], [2.147, 7.635, 5.43], [2.799, 3.568, 4.69], [8.083, 5.589, 8.632], [0.574, 9.513, 6.58], [0.302, 1.641, 4.857], [0.262, 9.266, 3.721]]}}, "run_times": ["melt and quench on the learned potential PET-MAD-S 1.6 (with VASP's single points, to correct its pressure), 6 runs (98 to 100 atoms): 5,438 to 6,387 s each on 4 vCPUs (AMD EPYC).", "r²SCAN+rVV10 relaxation in VASP, 6 runs (98 to 100 atoms): 139 to 408 s each on 16 vCPUs (AMD EPYC, Intel Xeon).", "r²SCAN response to a field in VASP, 4 runs (98 to 100 atoms): 395 to 969 s each on 16 vCPUs (AMD EPYC, Intel Xeon).", "r²SCAN+rVV10 force constants in VASP, 4 runs (98 to 100 atoms): 364 to 588 s each on 16 vCPUs (AMD EPYC, Intel Xeon).", "r²SCAN+rVV10 elastic constants in VASP, 6 runs (98 to 100 atoms): 412 to 1,019 s each on 16 vCPUs (AMD EPYC, Intel Xeon).", "HSE06 levels in VASP, 4 runs (98 to 100 atoms): 69 to 143 s each on 16 vCPUs (AMD EPYC, Intel Xeon).", "r²SCAN optical spectrum in VASP, 4 runs (98 to 100 atoms): 254 to 533 s each on 16 vCPUs (AMD EPYC, Intel Xeon)."]}